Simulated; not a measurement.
{"formula": "InPuO4", "space_group": "Cmmm", "property": "effective masses", "method": {"name": "r²SCAN without spin–orbit coupling or phonons, as the bare bands' conductivity masses, averaged over each edge's carriers at 300 K", "program": "The DFT code and BoltzTraP2 26.3.1", "known_error": "We have no test on magnets or on bands as narrow as its electrons', whose masses depend strongly on the functional, and whose real carriers often hop as small polarons."}, "notes": ["A carrier's mass is the harmonic mean over directions.", "The distance to the next band is the least at one k-point, among the states within 0.1 eV of the edge.", "The masses are averaged over magnetic domains.", "The moments are held in their order, which a real crystal may have lost at 300 K. Another order, even of nearly the same energy, can halve or double a heavy mass.", "In reality an actinide's 5f bands are much changed by spin–orbit coupling and by correlation, which are left out, so the figures for any edge that is made of them are only a rough guide.", "The remaining notes are on the crystal's structure and ground state.", "A partly filled 5f shell has several states in r²SCAN, and a calculation can end in one that is up to 0.1 eV per atom above the lowest, with another gap and another ranking of the magnetic orders.", "r²SCAN puts the filled 5f levels of plutonium too high and the empty ones too low, so the real gap may be much wider than r²SCAN's, as it was by 1.5 to 2 eV in our tests of three dioxides.", "r²SCAN can choose the wrong magnetic order, or give one to a crystal that really has none."], "caution": "Some of these results are doubtful; see the notes after them.", "structure": {"cell": {"a": 6.836, "b": 6.915, "c": 3.472}, "sites": [["In", "2a", 0, 0, 0], ["Pu", "2c", 0.5, 0, 0.5], ["O", "4h", 0.1978, 0, 0.5], ["O", "4i", 0, 0.3094, 0]], "relaxed_in": "r²SCAN", "starting_structure": "a calculated one from the Alexandria database"}, "values": {"electron_mass_mₑ": 9.9, "electron_masses_by_direction_mₑ": {"along c": 5.1, "along b": 18, "along a": 18}, "electron_density_of_states_mass_mₑ": 11, "effective_density_of_conduction_states_at_300_K_per_cm3": 9.1e+20, "distance_to_the_next_conduction_band_of_its_spin_eV": 0.04, "hole_mass_mₑ": 2.0, "hole_masses_by_direction_mₑ": {"along c": 1.1, "along b": 3.2, "along a": 3.3}, "hole_density_of_states_mass_mₑ": 3.0, "effective_density_of_valence_states_at_300_K_per_cm3": 1.3e+20, "distance_to_the_next_valence_band_of_its_spin_eV": 0.74}, "ground_state": {"method": "r²SCAN", "program": "dft", "energy_above_hull_meV_per_atom": 60, "magnetic_order": "antiferromagnetic"}, "notes_on_the_results": {"notes": ["The gap of these bands, 0.74 eV, is well under HSE06's, 2.33, so their edges may be other states than the real ones, or have other shapes.", "The magnetic cell is twice as large as the crystal's primitive cell. That folds the bands, so the next band can be the same one, brought from another wavevector.", "The remaining notes are on the crystal's structure and ground state.", "The ground state's moments on plutonium are the spins alone, without the orbital moments that spin–orbit coupling brings. The real moments on plutonium, and their order, may be quite different, or they may vanish.", "In its magnetic order, a distortion strains the crystal by up to 0.9% and shifts atoms by up to 0.02 Å, which is averaged out in the structure that is given."]}, "run_times": {"this_property": ["r²SCAN single point with band energies, 5 runs (12 atoms, 224 k-points, spin-polarised): from 28 s (bands at 86 k-points) to 62 s (bands at 298 k-points) on 16 vCPUs (Intel Xeon), summing to 3.9 min.", "BoltzTraP2, band interpolation and Boltzmann transport (12 atoms, 6 bands, 612 irreducible k-points): 8 s on 4 vCPUs (Intel Xeon).", "Together these used 63 vCPU-minutes."]}}